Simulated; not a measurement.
{"formula": "K3NaHf2S6", "space_group": "C2/m", "property": "band gap", "method": {"name": "HSE06, without phonons or spin–orbit coupling, but for the values that name the coupling", "program": "dft", "known_error": "In our tests on 150 semiconductors to which it gave 1 to 4 eV, HSE06 missed the measured gap by 0.3 eV on average, and was up to about 1 eV too narrow in ionic ones."}, "notes": ["The change that spin–orbit coupling makes to the gap is from HSE06 made self-consistent with it.", "In our tests on 16 gaps under 4 eV, HSE06 with the coupling was 0.2 eV narrower than measured on average, and it can be 1 eV narrower in an ionic crystal.", "Coordinates of k are in the reciprocal axes of the conventional cell."], "structure": {"cell": {"a": 6.739, "b": 11.68, "c": 7.591, "beta": 107.24}, "sites": [["K", "2a", 0, 0, 0], ["K", "4g", 0, 0.3443, 0], ["Na", "2d", 0, 0.5, 0.5], ["Hf", "4h", 0, 0.1678, 0.5], ["S", "4i", 0.2006, 0, 0.6936], ["S", "8j", 0.2506, 0.1831, 0.302]], "relaxed_in": "r²SCAN", "starting_structure": "a calculated one from the Open Quantum Materials Database"}, "values": {"band_gap_eV": 3.21, "gap_type": "indirect", "valence_top_at": "Γ", "conduction_bottom_at": "zone-boundary point k = (0, 1, 0)", "least_direct_gap_eV": 3.39, "least_direct_gap_at": "zone-boundary point k = (0, 1, 0)", "band_gap_with_spin_orbit_eV": 3.15, "least_direct_gap_with_spin_orbit_eV": 3.38}, "ground_state": {"method": "r²SCAN", "program": "dft", "energy_above_hull_meV_per_atom": 0, "band_gap_eV": 2.64, "band_gap_with_spin_orbit_eV": 2.59, "magnetic_order": "none"}, "run_times": {"this_property": ["HSE06 single point with band energies, 2 runs (12 atoms): 13 s (18 k-points, bands at 1 k-point) and 14 s (36 k-points, bands at 4 k-points) on 16 vCPUs.", "HSE06+SOC single point with band energies (12 atoms, 18 k-points, bands at 1 k-point): 1.7 min on 16 vCPUs (Intel Xeon).", "Together these used 34 vCPU-minutes."]}}